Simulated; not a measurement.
{"formula": "InGeMoO6", "space_group": "P4_2nm", "property": "electric field gradients and quadrupole couplings", "method": {"name": "r²SCAN+U (U = 2.7 eV on Mo)", "program": "dft", "known_error": "In our tests on 74 crystals, none a known magnet or with a U, 83 quadrupole couplings lay typically 10% from the measured ones, but small ones can be far off, and in four salts with nearly degenerate d orbitals Fe's Mössbauer splittings were mostly 1.6 to 3 times too large."}, "notes": ["The gradients are for atoms at rest. Vzz is the tensor's principal value of largest size. A coupling is the size of eQVzz/h, for the isotope's tabulated quadrupole moment Q (Stone, IAEA, INDC(NDS)-0833, 2021). A site's number counts its element's sites in the structure's order.", "Spin–orbit coupling is left out, which can move the gradients at and beside In. In our tests it moved some heavy elements' by next to nothing, and Bi's in Bi₂Se₃ by over half.", "The gradients are those of the magnetic state, whose order, uneven filling of the orbitals or slight distortion can give a site a gradient or an asymmetry that the structure's symmetry forbids. Where it makes a site's atoms differ, the largest is given. An NQR line leaves out the hyperfine field of that order, which would split it.", "The remaining notes are on the crystal's structure and ground state.", "The gap in r²SCAN+U may be too narrow, but a U on Mo or W can also open a gap in a crystal that is really a metal.", "r²SCAN+U can choose the wrong magnetic order, or give one to a crystal that really has none.", "A U can give moments to a compound with one d electron that really has none, as it does the metal SrVO₃, and VO₂, whose ions really pair."], "caution": "Some of these results are doubtful; see the notes after them.", "values": {"sites": {"In": {"Vzz_1e21_V_per_m2": -7.35, "asymmetry": 0.94, "Vzz_axis": "at right angles to c (towards a neighbouring O)", "isotope": "115In", "quadrupole_coupling_size_MHz": 137, "highest_NQR_line_MHz": 21.1}, "Ge": {"Vzz_1e21_V_per_m2": -4.92, "asymmetry": 0.7, "isotope": "73Ge", "quadrupole_coupling_size_MHz": 23.3, "highest_NQR_line_MHz": 3.72}, "Mo": {"Vzz_1e21_V_per_m2": 8.6, "asymmetry": 0.73, "isotope": "95Mo", "quadrupole_coupling_size_MHz": 4.57, "highest_NQR_line_MHz": 1.27}, "O1": {"Vzz_1e21_V_per_m2": -5.24, "asymmetry": 0.77, "isotope": "17O", "quadrupole_coupling_size_MHz": 3.24, "highest_NQR_line_MHz": 0.891}, "O2": {"Vzz_1e21_V_per_m2": -6.39, "asymmetry": 0.65, "isotope": "17O", "quadrupole_coupling_size_MHz": 3.96, "highest_NQR_line_MHz": 1.11}, "O3": {"Vzz_1e21_V_per_m2": 8.35, "asymmetry": 0.96, "isotope": "17O", "quadrupole_coupling_size_MHz": 5.17, "highest_NQR_line_MHz": 1.38}}}, "structure": {"cell": {"a": 4.61, "c": 9.335}, "sites": [["In", "2a", 0, 0, 0], ["Ge", "2a", 0, 0, 0.3349], ["Mo", "2a", 0, 0, 0.666], ["O", "4c", 0.1802, 0.1802, 0.4969], ["O", "4c", 0.2055, 0.2055, 0.1849], ["O", "4c", 0.213, 0.213, 0.8251]], "relaxed_in": "r²SCAN+U (U = 2.7 eV on Mo)", "starting_structure": "a calculated one from the Alexandria database"}, "ground_state": {"method": "r²SCAN+U", "program": "dft", "energy_above_hull_meV_per_atom": 43, "magnetic_order": "antiferromagnetic"}, "notes_on_the_results": {"notes": ["By Löwdin's projections, In's p orbital along the axis of Vzz holds 0.40 electrons, and the two across it 0.38 each on average. These counts move charge from anions to cations, so they compare only between sites with like neighbours, and to about 0.03 electron. In our tests an imbalance of under 0.2 electron followed the gradient poorly.", "Where the asymmetry is near 1, Vzz's sign and axis say little.", "The remaining notes are on the crystal's structure and ground state.", "The electrons with a U may settle in several states, and this is the lowest that a search found in this cell."]}, "run_times": {"this_property": ["r²SCAN+U single point with electric field gradients (18 atoms, 192 k-points, spin-polarised): 32 s on 16 vCPUs (AMD EPYC).", "r²SCAN+U single point (18 atoms, 192 k-points, spin-polarised): 42 s on 16 vCPUs (AMD EPYC).", "Together these used 20 vCPU-minutes."]}}